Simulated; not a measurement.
{"formula": "SrIn2Sn2", "space_group": "P-3m1", "property": "orbital make-up of the electronic states", "method": {"name": "r²SCAN, with Löwdin's projections of the states", "program": "our DFT code", "known_error": "In our tests on 61 crystals, our DFT code and VASP agreed within 0.05 eV on a centre and 1 point on a share nine times in ten, but another choice of orbitals often changes a share by 10 to 60% of itself, and typically moves a centre by 0.1 eV, or by 0.3 for an early metal's d and 0.7 for a metal's p."}, "notes": ["Our DFT code projects the states on free atoms' orbitals, made orthogonal by Löwdin's method, and our own script averages over energy, so counts and shares are approximate.", "A shell's centre is the mean energy of the middle 80% of its filled states, over all its element's atoms, and its marks are the means around their 10% and 90% points. Its count includes its share of the bonds, so a formally empty shell has one too.", "Energies are from the Fermi level, and states are counted down to −17 eV. A shell may have gaps between its marks, so its centre is a mean and needn't be a level. Weight in a distant band can pull a mark far out, and the centre too.", "Densities of states are of both spins, and are converged to about 5%, except beside narrow peaks and in dips. Those at the Fermi level are averaged over about 0.1 eV, so beside a steep edge they take in its tail.", "The rest of the states lies in shells that aren't named, such as most elements' outer s, or in no orbital, as between the atoms. Most metals' empty p shells aren't projected on, so their neighbours' counts and shares take in part of that weight.", "The empty d shell of Sr is projected on for the shares, and not for the counts.", "The d shell of Sr is wide enough to take in part of the neighbours' states, so its weight at the Fermi level can be too high.", "These states are calculated without spin–orbit coupling, which would split In 5p and Sn 5p.", "The remaining notes are on the crystal's structure and ground state.", "r²SCAN puts grey tin, the reference for Sn, about 0.1 eV per atom too far below white tin, the metal (against the real difference in Mehl et al., arXiv:2010.07168). So a metal's formation energy can be about 0.1 eV too high for each Sn atom, as our fit to measured intermetallics also finds, with a wide scatter. That changes its energy above the hull only where elemental Sn is a competing phase."], "values": {"filled_shells": {"In 5s": {"electrons_per_atom": 1.1, "centre_eV": -5.91, "lower_mark_eV": -9.2, "upper_mark_eV": -3.0}, "In 5p": {"electrons_per_atom": 1.9, "centre_eV": -3.61, "lower_mark_eV": -8.3, "upper_mark_eV": -1.1}, "Sn 5s": {"electrons_per_atom": 1.4, "centre_eV": -7.37, "lower_mark_eV": -9.3, "upper_mark_eV": -3.6}, "Sn 5p": {"electrons_per_atom": 3.2, "centre_eV": -2.35, "lower_mark_eV": -5.5, "upper_mark_eV": -0.7}}, "states_at_the_fermi_level_per_eV_per_atom": 0.19, "mean_states_per_eV_per_atom_in_ranges_from_the_fermi_level": {"−1.5 to 0 eV": 0.45, "−0.3 to 0 eV": 0.16, "0 to 0.3 eV": 0.24, "0 to 1.5 eV": 0.35}, "shares_at_the_fermi_level_percent": {"Sn 5p": 41, "In 5s": 19, "In 5p": 18, "Sr 4d": 12, "Sn 5s": 4, "the rest": 5}, "states_at_the_fermi_level_per_eV_per_atom_of_its_element": {"Sr 4d": 0.11, "In 5s": 0.091, "In 5p": 0.087, "Sn 5s": 0.021, "Sn 5p": 0.19}}, "structure": {"cell": {"a": 4.792, "c": 7.962}, "sites": [["Sr", "1a", 0, 0, 0], ["In", "2d", "1/3", "2/3", 0.3634], ["Sn", "2d", "1/3", "2/3", 0.7491]], "relaxed_in": "r²SCAN", "starting_structure": "a calculated one from the Alexandria database"}, "ground_state": {"method": "r²SCAN", "program": "our DFT code", "energy_above_hull_meV_per_atom": 8, "magnetic_order": "none"}, "notes_on_the_results": {"notes": ["Within 1.5 eV of the Fermi level the density of states, per eV and atom and averaged over about 0.1 eV, is highest (0.79) at −1.10 eV. It stays above half of that from −2.83 to −0.73 eV, which reaches beyond those 1.5 eV. Within 1.5 eV of the Fermi level it is lowest (0.16) at −0.20 eV."]}, "run_times": {"this_property": ["Our DFT code, r²SCAN single point with density of states, 2 runs (5 atoms, 405 k-points, 2,304-point k-mesh for the density of states): 34 to 37 s each on 4 vCPUs (AMD EPYC).", "Of these, the runs added for the analysis of the shells (methods run: r²SCAN) used 2.5 vCPU-minutes.", "Of these, the runs added for the analysis of the Fermi level (methods run: r²SCAN) used 2.3 vCPU-minutes.", "A calculation may also rest on runs that weren't added for it."]}}